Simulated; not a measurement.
{"formula": "La4MgGa3", "space_group": "P4/mmm", "property": "Bader charges", "method": {"name": "r²SCAN, with Bader's analysis of the density", "program": "our DFT code", "known_error": "In our tests on over 100 crystals, our DFT code's and VASP's mean charges of an element differed by 0.01 e in the median, and by about 0.3 e at most, in perchlorates, where our DFT code's match a calculation with all the electrons."}, "notes": ["Sites are numbered by element in the order of the structure's list, and are given only where an element's atoms differ by 0.05 e or more.", "A Bader charge is not an oxidation state: in a salt it's usually smaller, and in an alloy it also counts how the atoms share the space.", "Our own script averages the atoms' charges, and gives any maximum of the density on a bond between two like atoms of a non-metal or metalloid to those atoms.", "Electrons between the atoms, as in an electride, count as an atom's unless the density has a maximum there."], "structure": {"cell": {"a": 5.378, "c": 7.68}, "sites": [["La", "4i", 0, 0.5, 0.2599], ["Mg", "1a", 0, 0, 0], ["Ga", "1b", 0, 0, 0.5], ["Ga", "1c", 0.5, 0.5, 0], ["Ga", "1d", 0.5, 0.5, 0.5]], "relaxed_in": "r²SCAN", "starting_structure": "a calculated one from the Alexandria database"}, "values": {"mean_charges_e": {"La": 1.09, "Mg": -0.14, "Ga": -1.4}, "charges_of_unlike_sites_e": {"Ga1": -1.43, "Ga2": -1.54, "Ga3": -1.25}, "mean_basin_volumes_Å3": {"La": 26.3, "Mg": 23.1, "Ga": 31.2}}, "ground_state": {"method": "r²SCAN", "program": "our DFT code", "energy_above_hull_meV_per_atom": 79, "magnetic_order": "none"}, "run_times": {"this_property": ["Our DFT code, r²SCAN single point with Bader charges (8 atoms, 392 k-points): 23 s on 4 vCPUs (AMD EPYC)."]}}